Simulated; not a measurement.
{"formula": "CuCdVO4", "space_group": "Cmcm", "property": "band gap", "method": {"name": "HSE06, without phonons or spin–orbit coupling, but for the values that name the coupling", "program": "dft", "known_error": "In our tests on 25 oxides of early transition metals to which it gave 2 to 4 eV, HSE06 missed the measured gap, mostly an edge of absorption, by 0.4 eV on average, and was usually too wide."}, "notes": ["HSE06's band edges were sought on its k-mesh, at points where the ground state's bands lie at or near their edges, and where its own levels pointed to a narrower gap. So a place that symmetry doesn't fix is usually taken from those bands, and is only rough.", "Coordinates of k are in the reciprocal axes of the conventional cell.", "The remaining notes are on the crystal's structure and ground state.", "r²SCAN binds monovalent Cu in oxides too weakly against divalent Cu and the metal, by about 0.1 eV for each Cu atom in our test against measurement. So it makes Cu₂O unstable against CuO and Cu, though the real one is stable."], "values": {"band_gap_eV": 2.34, "gap_type": "indirect", "valence_top_at": "near k = (0, 1, 0.3)", "conduction_bottom_at": "Γ", "least_direct_gap_eV": 2.43, "least_direct_gap_at": "near k = (0, 1, 0.2)", "band_gap_with_spin_orbit_eV": 2.33}, "structure": {"cell": {"a": 5.982, "b": 8.996, "c": 6.492}, "sites": [["Cu", "4c", 0, 0.3075, 0.25], ["Cd", "4a", 0, 0, 0], ["V", "4c", 0, 0.6344, 0.25], ["O", "8f", 0, 0.2585, 0.5323], ["O", "8g", 0.2333, 0.5174, 0.25]], "relaxed_in": "r²SCAN", "starting_structure": "a measured one from the Crystallography Open Database"}, "ground_state": {"method": "r²SCAN", "program": "dft", "energy_above_hull_meV_per_atom": 27, "band_gap_eV": 1.19, "magnetic_order": "none"}, "notes_on_the_results": {"notes": ["The gap with spin–orbit coupling is HSE06's, less the 0.01 eV that the coupling takes from the gap in r²SCAN on this structure."]}, "run_times": {"this_property": ["HSE06 single point with band energies (14 atoms, 90 k-points, bands at 6 k-points): 30 s on 16 vCPUs (AMD EPYC).", "r²SCAN+SOC single point with band energies (14 atoms, 48 k-points, with a search for the band edges over many further k-points): 14 s on 16 vCPUs (AMD EPYC).", "Together these used 12 vCPU-minutes.", "Of these, the runs added for a study of the band edges with spin–orbit coupling (methods run: r²SCAN+SOC) used 3.7 vCPU-minutes.", "A calculation may also rest on runs that weren't added for it."]}}